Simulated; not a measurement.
{"formula": "Ca5CrN5", "space_group": "Pbcm", "property": "refractive index and optical absorption", "method": {"name": "r²SCAN by independent particles, moved to HSE06's gap, without excitons, local fields, phonons or spin–orbit coupling", "program": "dft", "known_error": "We have no test on magnets, and in our tests on 54 other crystals with direct gaps over 1.2 eV, it missed the refractive index measured below the gap by 3% on average."}, "notes": ["HSE06 can open a false gap in a magnetic chalcogenide, pnictide or intermetallic compound of V, Cr, Fe, Co or Ni that is really a metal, or make a real gap far too wide: in one of our tests three times the measured one.", "The onsets share the error of HSE06's gap. In our tests on 44 magnetic insulators of 3d metals, HSE06 missed the measured gap, mostly an edge of absorption, by 0.7 eV on average, and was usually too wide.", "Coordinates of k are in the reciprocal axes of the conventional cell.", "The remaining notes are on the crystal's structure and ground state.", "r²SCAN can choose the wrong magnetic order, or give one to a crystal that really has none."], "caution": "Some of these results are doubtful; see the notes after them.", "values": {"refractive_index_at_long_wavelengths": 2.54, "electronic_permittivity": 6.47, "refractive_index_at_589_nm": 1.98, "refractive_index_at_589_nm_by_polarisation": {"along a": 1.98, "along b": 2.26, "along c": 1.86}, "birefringence_at_long_wavelengths": 0.061, "birefringence_at_589_nm": 0.401, "abbe_number": null, "onset_of_direct_absorption_at_1_per_μm_eV": 1.77, "onset_above_band_gap_eV": 0.05, "onset_of_direct_absorption_at_10_per_μm_eV": 1.77, "direct_absorption_at_589_nm_per_μm": 13, "efficiency_of_an_ideal_solar_cell_0.5_μm_thick_by_direct_absorption_percent": 26.7}, "structure": {"cell": {"a": 5.999, "b": 16.515, "c": 6.717}, "sites": [["Ca", "4c", 0.0432, 0.25, 0], ["Ca", "4d", 0.1842, 0.0805, 0.25], ["Ca", "4d", 0.4924, 0.7375, 0.25], ["Ca", "8e", 0.2972, 0.5769, 0.007], ["Cr", "4d", 0.2841, 0.4066, 0.25], ["N", "4d", 0.005, 0.4407, 0.25], ["N", "4d", 0.1382, 0.6736, 0.25], ["N", "4d", 0.4774, 0.4879, 0.25], ["N", "8e", 0.3576, 0.1542, 0.5304]], "relaxed_in": "r²SCAN", "starting_structure": "a guess, made by putting other elements into another crystal's structure, and relaxing or resizing it with learned potentials"}, "ground_state": {"method": "r²SCAN", "program": "dft", "energy_above_hull_meV_per_atom": 9, "magnetic_order": "antiferromagnetic", "kind_of_order_is_decided_in_this_method": false}, "notes_on_the_results": {"notes": ["Every transition is moved up by 1.51 eV, which makes the least direct gap 1.77 eV, as in HSE06. The band gap in HSE06 is 1.72 eV, and without phonons nothing is absorbed between the two.", "The transition across r²SCAN's least direct gap, at a point near k = (0.33, 0.5, 0.31), is weak: its Kane energy 2|p|²/m is 0.02 eV, as a mean over polarisations (0.02 along a, 0.00 along b and 0.03 along c). No transition at that point up to 3.0 eV higher has a mean Kane energy of 1 eV. But absorption is strong just above that gap, so the transition across the least direct gap doesn't describe the edge.", "Up to 9 eV, the mean ε₂, smoothed by 0.1 eV, has peaks of 7.0 at 1.9 eV, 2.3 at 2.6 eV, 6.8 at 5.4 eV and 6.3 at 7.4 eV.", "Light of 589 nm lies above the direct gap, so the index there is the real part of a complex one, which we haven't tested and which can change fast with the wavelength. The mean index rises by 0.2423 from 656 to 486 nm, for an Abbe number of 4.0, which doesn't count, since the crystal absorbs at or near those wavelengths.", "Sunlight (AM1.5G) offers 21.9 mA/cm² above the band gap of 1.72 eV, of which a film 500 nm thick on a mirror, with no reflection at its front, absorbs 20.4 by direct transitions. With only the radiative loss of a perfect absorber with that gap, a film's efficiency would be 26.7%. That is as uncertain as the absorption near the edge.", "The shift exceeds the gap that it corrects, so the strength of the absorption near the edge is uncertain. Where that absorption is strong, the index is uncertain too, even at long wavelengths. In a magnet one shift for all transitions is crude, and those within an ion's own shell, which colour many such crystals, are missing.", "The remaining notes are on the crystal's structure and ground state.", "The magnetic order is undecided, since the lowest states are too close to rank with confidence.", "Calculated moments can open a gap as narrow as this crystal's in one that is really a metal, as r²SCAN's do in TaSe₂, though a real gap may also be wider."]}, "run_times": {"this_property": ["HSE06 single point with band energies (44 atoms, 12 k-points, bands at 8 k-points, spin-polarised): 88 s on 32 vCPUs (AMD EPYC).", "r²SCAN single point with independent-particle optics (44 atoms, 144 k-points, 436 bands, k·p interpolation between the k-points, spin-polarised): 9.2 min on 16 vCPUs (AMD EPYC).", "r²SCAN single point with independent-particle optics (44 atoms, 144 k-points, 1 k-point for the optics, 171 empty bands, spin-polarised): 6.0 min on 16 vCPUs (AMD EPYC).", "Together these used 4.8 vCPU-hours."]}}